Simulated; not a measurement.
{"film": "amorphous In–Ga oxide (In:Ga = 3:1)", "defect": "an oxygen vacancy", "series": "Oxygen vacancies in amorphous In–Ga oxide (In:Ga = 3:1), from site to site", "method": "Plane-wave PAW DFT in our DFT code, at the one k-point (¼, ¼, ¼) and at the film's own fixed lattice. r²SCAN found the structures, with the middle of a smooth cutoff at 330 eV in the searches and then at 540 eV. HSE06, DD-PBE0 and HISS are single points at those structures, at 510 eV. DD-PBE0 has 1/ε∞ = 0.255 of exact exchange, by the film's calculated ε∞, and HISS is a double range-separated hybrid. An even number of electrons was relaxed without spin, and then tested for a lower magnetic state in r²SCAN, but in the hybrids only at saddles with a narrow gap. \"HSE06, relaxed\" is no single point, but has each structure converged again in HSE06. At each charge DFT relaxed starting structures about the site, and for a full shell that stayed there a learned potential proposed more. The lowest form at the site was taken, which needn't be the lowest in the cell. Where hops were searched, it then settled, step by step, into any lower minimum that it reaches with its electrons kept, either over less than 0.2 eV or, if that minimum is no hop away, by a way no higher than its lowest hop. Values are for the settled form unless they say otherwise. A vacancy lies at that O site of the perfect film which is left over when all O are matched to those by the least movement, so it can move while trapped electrons stay on some of the same metals. An ionised one often settles at another site, and its main level then includes that move. Annealing, which wasn't done, would let an ionised one find lower sites and the glass close up further about it, and so raise its levels. A formation energy has the Fermi level at the conduction edge, counts O from ½O₂ and H from ½H₂ at rest, and has Kumagai and Oba's correction for a charge's images. A level (q/q′) is the Fermi level at which those charges tie. Levels are counted from the same method's conduction edge in the perfect cell, with its atoms at rest, so a negative one is in the gap and a positive one in the band. That edge is at Γ, from a 2×2×2 mesh. Electrons that spread over more than a quarter of the atoms are the band's, and give no value. Atoms' shares and charges, lengths and harmonic wavenumbers are r²SCAN's. A free energy adds the ideal gas and three modes for each atom that comes or goes, and no other change in the film's vibrations or edges. To see whether the glass itself had relaxed, each full shell's form was undone, with any missing O put back in the best of up to 25 holes. A form one hop away wasn't, and may include such a gain. It's the end of one of the lowest few hops, and others may end lower. In, Ga and Zn count as bonded to O within 2.65, 2.35 and 2.5 Å, and to H within 2.45, 2.2 and 2.25. A bond to O is broken or made if it passes that by 0.15 Å on both sides. Coordinates are in Å from the O, the vacant site, the H or the middle of two H.", "film's_making": "The film is modelled by 8 cubic, periodic and stoichiometric cells of 180 atoms, with no surface and no hydrogen of their own. A learned potential cooled each from a melt, at 10 K/ps from 1,900 to 700 K, at no pressure. r²SCAN relaxed the cells to zero pressure, though a cube keeps a shear stress of about 1 GPa, and aged them: it put a vacancy (neutral, and +2) or a proton at each O, or a hydride beside each metal atom, relaxed, undid that and relaxed again, and kept any form that was over 0.04 eV lower with no O–O or metal–metal bond. A wider search can still find lower ones. A sputtered or ALD film isn't made so, and its structure may differ.", "known_errors": "At 34 sites r²SCAN's search was repeated with twice the effort and another seed. Of their 60 forms, 49 kept their energy within 0.05 eV. Seven came out lower, by up to 0.4 eV (about 30% of r²SCAN's gap), and four higher, by up to 0.75. Forms in five compositions were relaxed again in cells eight times as large, in r²SCAN at the lower cutoff and with no new search. Some bare vacancies then gave their electrons to the band, and fell by 0.4 to 1.5 eV (30% of r²SCAN's gap or more), so the small cell can hold forms that a film wouldn't. They were all three neutral ones whose filled level lay within 0.3 eV of the conduction edge, three of 13 from there to 0.7, and seven of nine at +1 within 0.6, but none of 13 deeper forms. With electrons kept at the defect, 39 levels moved by 0.05 eV (root mean square; 4% of that gap), and 81 formation energies by 0.06, but 20 others, in which more than five atoms move over 0.5 Å, by 0.18 (15%). At the same structures, 16 r²SCAN levels differed in VASP by 0.04 eV, and 40 formation energies by 0.07 (root mean squares; 3 and 5% of the gap). From each method's conduction edge, 29 levels lay on average 0.57 eV higher in r²SCAN than in the RPA with G₀W₀'s edge, and 0.40 higher in HSE06 (19 and 14% of G₀W₀'s gap). DD-PBE0's and HISS's differed from the RPA's by 2 and 5% of it (root mean squares), though their gaps are 17% wider. Where the ionised vacancy barely stays at its site, how far it settles depends on the search. ", "lab_check": "We found no measured thermodynamic level or formation energy of this defect in an amorphous film, so those and their trends with composition are unchecked. In crystalline ZnO, each method makes the vacancy deep, with no stable +1 charge, as is observed. Its filled level's depth there was 32% (1.0 eV) less than its absorption peak's energy in HSE06, which misses our bar of 0.8 eV, and 9 to 11% less in DD-PBE0 and HISS. With no bar set, 53 neutral vacancies' filled levels in amorphous InGaZnO₄ were compared with the mean optical depths of states in two sorts of transistor, which were put down to vacancies only by comparison with DFT. On average HSE06's were 17 and 31% too shallow, DD-PBE0's 36 and 13% too deep, and HISS's within 15%. HSE06's gap of amorphous InGaZnO₄ is 21% under measured ones, and DD-PBE0's and HISS's are 8 to 9% over.", "cell": {"atoms": "In54 Ga18 O108", "side_Å": 13.36, "film's_density_g/cm³": 6.51}, "site": "cell 2, site 76 (InGa2), an O that was chosen at random, apart from its cell's others", "that_O_in_the_perfect_film": {"its_metals_(and_how_many_O_each_has)": "Ga at 1.81 Å (4 O), Ga at 1.99 Å (5 O), In at 2.10 Å (6 O)", "Bader_charge_e": -1.3, "electron's_potential_energy_over_the_mean_at_O_eV": -0.08, "atoms_within_3.5_Å_xyz": "O 0.00 0.00 0.00; Ga 0.24 -0.56 1.71; Ga -0.49 -1.28 -1.45; In 1.12 1.68 -0.57; O 0.16 -0.09 -2.66; O -2.27 -0.37 -1.42; Ga -2.15 1.41 -0.84; O -0.77 2.30 -1.60; O -0.59 -2.23 1.82; O 0.47 -2.78 -0.90; O 1.96 -0.41 2.23; O -0.85 0.18 3.04; O -2.50 1.84 0.92; O 0.47 2.70 1.74; O 2.60 0.85 -1.86"}, "cell's_gap_eV": {"r²SCAN": 1.31, "HSE06": 2.28, "DD-PBE0": 3.02, "HISS": 3.21, "HSE06, relaxed": 2.39}, "calculated_static_permittivity_in_the_correction": 15.0, "charges": [{"charge": "+2", "starting_structures": "28, of which 12 went to another place or bonding", "has_settled_at_another_O_site": {"its_metals_(and_how_many_O_each_has)": "Ga at 1.81 Å (4 O), In at 2.17 Å (6 O), In at 2.19 Å (6 O)", "Bader_charge_e": -1.31, "electron's_potential_energy_over_the_mean_at_O_eV": 0.57}, "from_the_chosen_site_Å": 3.0, "film's_change": {"furthest_move": "O by 2.76 Å", "move_over_0.5_Å": "2 O and 1 Ga", "bonds_broken": "3 In–O", "bonds_made": "1 In–O and 3 Ga–O"}, "atoms_within_3.5_Å_xyz": "In 1.88 -1.56 0.15; O 2.13 0.04 -1.26; In 1.71 1.89 0.02; O 0.27 -2.58 -0.75; O -1.63 0.22 -2.20; O 2.34 0.25 1.45; O 0.34 2.21 1.66; O -2.76 0.50 0.91; Ga -2.85 0.09 -0.89; O -0.32 -0.21 3.08; In -1.75 2.22 1.47; Ga -1.50 -2.77 -1.26; O -2.88 -1.77 -0.56; O 1.07 2.80 -1.75; O 1.25 -2.59 1.96", "formation_energy_eV": {"r²SCAN": 1.72, "HSE06": 1.9, "DD-PBE0": 2.57, "HISS": 3.12, "HSE06, relaxed": 2.04}, "of_which_the_images'_correction_in_r²SCAN_eV": 0.34, "a_lower_form_one_hop_away": {"hop": "the vacancy moves", "barrier_in_r²SCAN_eV": 1.26, "formation_energy_eV": {"r²SCAN": 1.58, "HSE06": 1.65, "DD-PBE0": 2.32, "HISS": 2.76, "HSE06, relaxed": 1.76}}, "formation_energy_at_the_chosen_site,_before_it_settles_eV": {"r²SCAN": 2.79, "HSE06": 2.86, "DD-PBE0": 3.53, "HISS": 3.96, "HSE06, relaxed": 3.0}}, {"charge": "+1", "starting_structures": "4, of which 2 gave electrons to the conduction band", "trapped_electrons": {"of_the_highest_filled_level": "Ga with 3 O has 25% (and gains 0.47 e), In with 5 O has 13% (and gains 0.24 e)", "closest_of_those_metals": "Ga–In at 3.04 Å, against 3.31 in the perfect film"}, "film's_change": {"furthest_move": "Ga by 0.48 Å", "bonds_made": "1 Ga–O"}, "trapped_electrons'_Kohn–Sham_level_eV": {"r²SCAN": -0.65, "HSE06": -1.2, "DD-PBE0": -1.9, "HISS": -1.83, "HSE06, relaxed": -1.25}, "formation_energy_eV": {"r²SCAN": 3.68, "HSE06": 3.76, "DD-PBE0": 4.11, "HISS": 4.6, "HSE06, relaxed": 3.79}, "of_which_the_images'_correction_in_r²SCAN_eV": 0.1}, {"charge": "0", "starting_structures": "34, of which 7 gave electrons to the conduction band", "trapped_electrons": {"of_the_highest_filled_level": "Ga with 3 O has 19% (and gains 0.65 e), In with 4 O has 15% (and gains 0.51 e)", "closest_of_those_metals": "Ga–In at 2.71 Å, against 3.31 in the perfect film"}, "film's_change": {"furthest_move": "Ga by 0.42 Å", "bonds_made": "1 Ga–O"}, "atoms_within_3.5_Å_xyz": "Ga 0.28 -0.27 1.46; In 1.00 1.54 -0.43; Ga -0.64 -1.63 -1.63; O 0.10 -0.20 -2.50; O -2.23 -0.50 -1.27; O -0.55 -2.00 1.63; Ga -2.20 1.35 -0.89; O -0.81 2.23 -1.65; O 1.94 -0.35 2.28; O 0.55 -2.82 -0.93; O -0.85 0.27 2.94; O -2.52 1.76 0.87; O 2.56 0.87 -1.77; O 0.48 2.82 1.89; Ga 0.47 -3.31 0.89", "trapped_electrons'_Kohn–Sham_level_eV": {"r²SCAN": -0.59, "HSE06": -1.18, "DD-PBE0": -1.87, "HISS": -1.75, "HSE06, relaxed": -1.31}, "formation_energy_eV": {"r²SCAN": 3.46, "HSE06": 3.29, "DD-PBE0": 3.31, "HISS": 3.75, "HSE06, relaxed": 3.2}, "a_lower_form_one_hop_away": {"hop": "the vacancy moves", "barrier_in_r²SCAN_eV": 2.29, "formation_energy_eV": {"r²SCAN": 3.16, "HSE06": 2.85, "DD-PBE0": 2.87, "HISS": 3.19, "HSE06, relaxed": 2.86}}}], "level_(+2/0)_from_the_conduction_edge_eV": {"r²SCAN": 0.87, "HSE06": 0.69, "DD-PBE0": 0.37, "HISS": 0.31, "HSE06, relaxed": 0.58}, "that_level_with_the_lower_forms_one_hop_away_eV": {"r²SCAN": 0.79, "HSE06": 0.6, "DD-PBE0": 0.27, "HISS": 0.21, "HSE06, relaxed": 0.55}, "stable_charge_at_the_conduction_edge,_before_any_hop": {"r²SCAN": "+2", "HSE06": "+2", "DD-PBE0": "+2", "HISS": "+2", "HSE06, relaxed": "+2"}, "those_methods_agree_on_it": true, "levels_with_every_charge_at_the_chosen_site_eV": {"(+2/0)": {"r²SCAN": 0.34, "HSE06": 0.21, "DD-PBE0": -0.11, "HISS": -0.11, "HSE06, relaxed": 0.1}, "(+2/+1)": {"r²SCAN": 0.9, "HSE06": 0.89, "DD-PBE0": 0.57, "HISS": 0.64, "HSE06, relaxed": 0.79}, "(+1/0)": {"r²SCAN": -0.22, "HSE06": -0.47, "DD-PBE0": -0.8, "HISS": -0.86, "HSE06, relaxed": -0.59}}, "correlation_energy_U_there,_the_second_electron's_level_less_the_first's_eV": {"r²SCAN": -1.12, "HSE06": -1.36, "DD-PBE0": -1.37, "HISS": -1.5, "HSE06, relaxed": -1.39}, "repeats": [{"method": "Exact exchange with RPA correlation in our DFT code, on r²SCAN's orbitals, with a screening cutoff of 200 eV and at the same k-point and structures. The program warns of so coarse a mesh, but in one InGaZnO₄ cell a 2×2×2 one moved a level and two barriers by under 0.01 eV (about 1% of a barrier). The gap and the edge are G₀W₀'s, on r²SCAN, with a 2×2×2 mesh and a screening cutoff of 100 eV, and the images' correction is r²SCAN's.", "cell's_gap_eV": 2.54, "level_(+2/0)_from_the_conduction_edge_eV": 0.37}], "note_on_the_runs": "A run of rough relaxations has up to four, with the time of all and the steps of the longest.", "run_times": ["rough r²SCAN relaxations of a search, in our DFT code, 25 runs (179 to 180 atoms): 44 to 546 s each on 8 vCPUs (AMD EPYC, Intel Xeon).", "relaxations with a learned potential, and not DFT, 2 runs (179 atoms): 8 to 11 s each on one shared H100.", "rough r²SCAN relaxations of a search, in our DFT code, 12 runs (179 to 180 atoms): 150 to 1,938 s each on 4 vCPUs (AMD EPYC, Intel Xeon).", "r²SCAN relaxation and single point, in our DFT code, 5 runs (179 to 180 atoms): 212 to 328 s each on 8 vCPUs (AMD EPYC, Intel Xeon).", "single points in HSE06, DD-PBE0, HISS, with the search for lower states, in our DFT code, 4 runs (179 atoms): 45 to 169 s each on one H100.", "HSE06 relaxation and single point, in our DFT code, 4 runs (179 atoms): 23 to 80 s each on one H100.", "the molecule O₂ in each method, in our DFT code (2 atoms): 43 s on one H200.", "r²SCAN force constants by finite differences, in our DFT code (180 atoms): 247 s on 8 vCPUs (AMD EPYC).", "single point with r²SCAN, then GW, in our DFT code (180 atoms): 49 s on one H100.", "single point with r²SCAN, then the RPA, in our DFT code, 2 runs (179 atoms): 350 to 353 s each on one H100.", "single points in HSE06, DD-PBE0, HISS, with the search for lower states, in our DFT code (180 atoms): 1,654 s on 16 vCPUs (Intel Xeon).", "HSE06 relaxation and single point, in our DFT code (180 atoms): 451 s on 16 vCPUs (AMD EPYC).", "single points in r²SCAN, HSE06, DD-PBE0, HISS, with the search for lower states, in our DFT code (180 atoms): 11,593 s on 32 vCPUs (Intel Xeon).", "single points in HSE06, with the search for lower states, in our DFT code (180 atoms): 43 s on one H100."]}